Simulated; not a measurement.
{"material": "HfO2 with Yb on 18.8% of the cation sites and compensating vacancies on 4.69% of the O sites, stress-free", "wanted": "its permittivity, stiffness and piezoelectric constants", "series": ["HfO2 with 6 X on cation sites and 3 anion vacancies, in a cell of 32 formula units, stress-free: the element X changes", "Fluorite oxides with 6 Yb on cation sites and 3 anion vacancies, in a cell of 32 formula units, stress-free: the host changes", "HfO2 with 2n Yb on cation sites and n anion vacancies, in a cell of 32 formula units, stress-free: the number n changes"], "method": "Plane-wave PAW DFT in our DFT code, at 0 K, in a neutral periodic cell of 32 formula units, Hf26Yb6O61, with a smooth cutoff centred at 570 eV (510 in HSE06). Structures were searched with the learned potential PET-MAD, and relaxed on the forces of r²SCAN+rVV10. The cations are in one fixed quasi-random arrangement. Vacancies and guest anions are on the lowest sites that a search of each stress-free phase found. The search for the tetragonal phase leans against forms in which Hf and Zr lose their eighth bond, so such a form can lie lower. The cell's edges are relaxed and its angles held, but for the monoclinic one. The 4f shell of Yb is held in the core. Values in r²SCAN, PBEsol, LDA and HSE06 are each relaxed again in that functional, on its own lattice. Gaps are between the last filled and the first empty level on four k-points that include Γ, after a search for lower electronic states. Optical permittivities and Born charges are by perturbation theory, on k-points that our DFT code refines. The ions' harmonic response, the stiffness and the Berry phases are by finite differences on the k-point (¼, ¼, ¼), and in HSE06 on those four points.", "definitions": "Permittivities are relative and at fixed strain, stiffnesses are at fixed field, and piezoelectric constants are the proper ones. All are those of one domain, with no part from moving walls, hopping defects or a change of phase. Axes 1, 2 and 3 are x, y and z, which lie along or near each cell's a, b and c. In the polar phase a is the long axis, and c points along the polarisation as counted from the fluorite structure. The tetragonal phase has a cell like the fluorite's, and its fourfold axis is that of its largest shift, which is usually a. d33f is along c, with the plane across it clamped. A mean is a third of the trace. The effective polar frequency is that at which one vibration with all the Born charges' strength would give the ions' part of the permittivity. The shifts are means along axis 3, for a field or a strain along it, and linearity is tested only there. Coordinations are Hoppe's effective ones.", "known_errors": ["Mean errors of r²SCAN+rVV10 against measurements at room temperature, with marks that were set beforehand: monoclinic and polar fluorites' static permittivity, 17% on 4 values (mark 25%); bulk yttria-stabilised zirconia's static permittivity, 21% on 4 values (mark 20%) and 44% on 1 change with doping, which misses; doped tetragonal and cubic films' static permittivity, 41% on 6 values (mark 25%), which misses; yttria-stabilised zirconia's optical permittivity, 9% on 1 value (mark 10%).", "For HfO2 and its alloys alone, the sizes were off by these amounts: static permittivity −31 to +145% (8 values).", "For ZrO2 and its alloys alone, the sizes were off by these amounts: static permittivity −11 to +27% (6 values); optical permittivity +9% (1 value).", "Laboratories differ by up to about half on these permittivities. Stiffnesses, piezoelectric constants, strained films and uncompensated vacancies weren't checked against measurements.", "Against denser k-meshes, in one or two doped cells, the semilocal permittivities, stiffnesses and e33 moved by 0.2% at most, and the shears' e by under 2%, but the one k-point splits tetragonal HfO2's two equal principal values by up to 6%.", "In 16 polar cells VASP, along our DFT code's patterns of shifts, differed on average by 2.9% in the ions' part of ε33, 3.7% in e33 and 0.6% in C33.", "In 3 doped hafnias, the standard deviation between two or three quasi-random arrangements was 0 to 2% in the monoclinic phase's mean static permittivity, 1 to 5% in the polar one's, 18 to 39% in the tetragonal one's and 7 to 43% in e33.", "In 5 doped zirconias, the standard deviation between two or three quasi-random arrangements was 0 to 1% in the monoclinic phase's mean static permittivity, 1 to 10% in the polar one's, 2 to 7% in the tetragonal one's and 3 to 32% in e33."], "doubts": ["Some of these results are doubtful; see the notes after them."], "phases": {"polar orthorhombic (Pca2₁)": {"mean_static_permittivity": {"r²SCAN+rVV10": 23.9, "r²SCAN": 23.5, "PBEsol": 25.2, "HSE06": 22.7}, "static_permittivity_11_22_33": {"r²SCAN+rVV10": [20.2, 23.8, 27.6], "r²SCAN": [20.2, 24.0, 26.2], "PBEsol": [21.3, 25.6, 28.7], "HSE06": [19.6, 23.0, 25.6]}, "mean_optical_permittivity": {"r²SCAN+rVV10": 4.54, "r²SCAN": 4.51, "PBEsol": 4.92, "HSE06": 4.24}, "e33_C_per_m2": {"r²SCAN+rVV10": 0.37, "r²SCAN": 0.15, "PBEsol": 0.25, "HSE06": 0.2}, "e31_C_per_m2": {"r²SCAN+rVV10": 1.25, "r²SCAN": 0.53, "PBEsol": 1.03, "HSE06": 0.59}, "e32_C_per_m2": {"r²SCAN+rVV10": -0.04, "r²SCAN": -0.18, "PBEsol": -0.02, "HSE06": -0.12}, "e15_C_per_m2": {"r²SCAN+rVV10": 0.46, "r²SCAN": 0.31, "PBEsol": 0.39, "HSE06": 0.31}, "e24_C_per_m2": {"r²SCAN+rVV10": 0.9, "r²SCAN": 0.77, "PBEsol": 0.86, "HSE06": 0.71}, "d33_pm_per_V": {"r²SCAN+rVV10": 0.9, "r²SCAN": 0.4, "PBEsol": 0.4, "HSE06": 0.5}, "d31_pm_per_V": {"r²SCAN+rVV10": 5.1, "r²SCAN": 2.0, "PBEsol": 4.0, "HSE06": 2.2}, "d32_pm_per_V": {"r²SCAN+rVV10": -2.0, "r²SCAN": -1.3, "PBEsol": -1.5, "HSE06": -1.2}, "d15_pm_per_V": {"r²SCAN+rVV10": 9.2, "r²SCAN": 5.6, "PBEsol": 7.8, "HSE06": 5.7}, "d24_pm_per_V": {"r²SCAN+rVV10": 16.5, "r²SCAN": 12.6, "PBEsol": 15.4, "HSE06": 11.4}, "d33f_pm_per_V": {"r²SCAN+rVV10": 1.41, "r²SCAN": 0.48, "PBEsol": 0.91, "HSE06": 0.63}, "C11_C22_C33_GPa": {"r²SCAN+rVV10": [325, 417, 406], "r²SCAN": [332, 409, 400], "PBEsol": [319, 396, 388], "HSE06": [326, 410, 400]}, "C23_C13_C12_GPa": {"r²SCAN+rVV10": [138, 102, 135], "r²SCAN": [134, 103, 132], "PBEsol": [133, 103, 130], "HSE06": [131, 97, 126]}, "C44_C55_C66_GPa": {"r²SCAN+rVV10": [61, 56, 87], "r²SCAN": [65, 57, 86], "PBEsol": [59, 54, 82], "HSE06": [66, 57, 86]}, "Hill_bulk_and_shear_moduli_GPa": {"r²SCAN+rVV10": [206, 85], "r²SCAN": [207, 88], "PBEsol": [201, 82], "HSE06": [202, 88]}, "gap_eV": {"r²SCAN+rVV10": 4.53, "r²SCAN": 4.56, "PBEsol": 4.02, "HSE06": 5.64}, "lattice_constants_A": {"r²SCAN+rVV10": [5.197, 5.073, 5.12], "r²SCAN": [5.216, 5.084, 5.134], "PBEsol": [5.195, 5.071, 5.118], "HSE06": [5.216, 5.088, 5.136]}, "no_value": {"LDA": "It relaxed to a structure nearer to the cubic phase. It ended 0.35 Å rms from the pure cubic phase, with 6 atoms over 0.7 Å from its sites, and 17% of the way to the polar phase."}, "what_explains_them_in_r²SCAN+rVV10": {"volume_per_cation_site_A3": 33.74, "density_g_per_cm3": 10.235, "by_element": {"Yb": {"coordination": 6.8, "bond_A": 2.258, "bader_charge_e": 2.22, "mean_born_charge_e": 3.84, "shift_against_O_pm_per_MV_per_cm": 1.22, "shift_against_O_pm_per_percent_of_strain": -0.18}, "Hf": {"coordination": 6.5, "bond_A": 2.126, "bader_charge_e": 2.72, "mean_born_charge_e": 5.1, "shift_against_O_pm_per_MV_per_cm": 1.07, "shift_against_O_pm_per_percent_of_strain": 0.17}, "O": {"coordination": 3.4, "bond_A": 2.145, "bader_charge_e": -1.38, "mean_born_charge_e": -2.55}}, "largest_shear_stress_that_the_held_shape_leaves_GPa": 1.4, "anions'_mean_polar_shift_A": 0.171, "vacancies'_and_guest_anions'_sites": [{"what": "anion vacancy", "bonded_sites": ["Hf", "Yb", "Yb"], "nearest_dopant_A": 2.0, "nearest_vacancy_A": 4.7}, {"what": "anion vacancy", "bonded_sites": ["Hf", "Hf", "Hf"], "nearest_dopant_A": 3.5, "nearest_vacancy_A": 5.8}, {"what": "anion vacancy", "bonded_sites": ["Hf", "Hf", "Hf"], "nearest_dopant_A": 3.6, "nearest_vacancy_A": 4.7}], "effective_polar_frequency_per_cm": 269, "ions'_part_of_the_permittivity_33": {"linear": 23.1, "between fields of ±1 MV/cm": 23.7}, "with_the_ions_clamped": {"e33_C_per_m2": 0.37, "C33_GPa": 445}, "ions'_part_of_e33_C_per_m2": {"linear": 0.0, "between strains of ±0.5%": 0.02}}}, "tetragonal (P4₂/nmc)": {"mean_static_permittivity": {"r²SCAN+rVV10": 26.8, "r²SCAN": 28.5, "PBEsol": 28.6, "LDA": 26.9, "HSE06": 27.5}, "static_permittivity's_principal_values": {"r²SCAN+rVV10": [23.4, 26.7, 30.3], "r²SCAN": [23.8, 28.8, 33.0], "PBEsol": [25.4, 28.6, 31.7], "LDA": [24.5, 25.8, 30.3], "HSE06": [23.3, 28.2, 31.1]}, "mean_optical_permittivity": {"r²SCAN+rVV10": 4.59, "r²SCAN": 4.57, "PBEsol": 4.98, "LDA": 5.01, "HSE06": 4.3}, "Hill_bulk_and_shear_moduli_GPa": {"r²SCAN+rVV10": [215, 81]}, "gap_eV": {"r²SCAN+rVV10": 4.74, "r²SCAN": 4.77, "PBEsol": 4.18, "LDA": 4.14, "HSE06": 5.91}, "lattice_constants_A": {"r²SCAN+rVV10": [5.105, 5.101, 5.104], "r²SCAN": [5.117, 5.116, 5.121], "PBEsol": [5.101, 5.098, 5.101], "LDA": [5.054, 5.052, 5.055], "HSE06": [5.117, 5.117, 5.121]}, "share_of_Hf_and_Zr_with_eight_bonds_of_those_that_vacancies_allow": {"r²SCAN+rVV10": 0.62, "r²SCAN": 0.49, "PBEsol": 0.62, "LDA": 0.62, "HSE06": 0.62}, "note": "In r²SCAN+rVV10 it's nearer to the cubic phase than to the tetragonal one.", "what_explains_them_in_r²SCAN+rVV10": {"volume_per_cation_site_A3": 33.22, "density_g_per_cm3": 10.395, "by_element": {"Yb": {"coordination": 7.4, "bond_A": 2.287, "bader_charge_e": 2.23, "mean_born_charge_e": 3.88, "shift_against_O_pm_per_MV_per_cm": 0.93}, "Hf": {"coordination": 6.8, "bond_A": 2.14, "bader_charge_e": 2.73, "mean_born_charge_e": 5.19, "shift_against_O_pm_per_MV_per_cm": 0.95}, "O": {"coordination": 3.6, "bond_A": 2.161, "bader_charge_e": -1.38, "mean_born_charge_e": -2.59}}, "largest_shear_stress_that_the_held_shape_leaves_GPa": 0.5, "anions'_mean_tetragonal_shift_along_a_b_c_A": [0.08, 0.03, 0.08], "vacancies'_and_guest_anions'_sites": [{"what": "anion vacancy", "bonded_sites": ["Hf", "Hf", "Hf", "Hf"], "nearest_dopant_A": 4.2, "nearest_vacancy_A": 5.7}, {"what": "anion vacancy", "bonded_sites": ["Hf", "Hf", "Hf", "Yb"], "nearest_dopant_A": 2.2, "nearest_vacancy_A": 5.7}, {"what": "anion vacancy", "bonded_sites": ["Hf", "Hf", "Hf", "Hf"], "nearest_dopant_A": 4.2, "nearest_vacancy_A": 5.7}], "effective_polar_frequency_per_cm": 255, "ions'_part_of_the_permittivity_33": {"linear": 23.7, "between fields of ±1 MV/cm": 23.9}}}, "monoclinic (P2₁/c)": {"mean_static_permittivity": {"r²SCAN+rVV10": 16.4, "r²SCAN": 16.7, "PBEsol": 17.2, "LDA": 16.5, "HSE06": 16.1}, "static_permittivity's_principal_values": {"r²SCAN+rVV10": [14.6, 16.8, 17.8], "r²SCAN": [14.8, 17.2, 18.1], "PBEsol": [15.2, 17.6, 18.7], "LDA": [14.6, 16.8, 17.9], "HSE06": [14.4, 16.5, 17.4]}, "mean_optical_permittivity": {"r²SCAN+rVV10": 4.39, "r²SCAN": 4.35, "PBEsol": 4.73, "LDA": 4.77, "HSE06": 4.09}, "Hill_bulk_and_shear_moduli_GPa": {"r²SCAN+rVV10": [184, 90]}, "gap_eV": {"r²SCAN+rVV10": 4.18, "r²SCAN": 4.23, "PBEsol": 3.69, "LDA": 3.65, "HSE06": 5.3}, "lattice_constants_A": {"r²SCAN+rVV10": [5.301, 5.157, 5.188], "r²SCAN": [5.326, 5.177, 5.197], "PBEsol": [5.306, 5.162, 5.187], "LDA": [5.253, 5.114, 5.146], "HSE06": [5.332, 5.189, 5.196]}, "what_explains_them_in_r²SCAN+rVV10": {"angles_deg": [90.0, 90.0, 98.8], "volume_per_cation_site_A3": 35.04, "density_g_per_cm3": 9.856, "by_element": {"Yb": {"coordination": 6.5, "bond_A": 2.244, "bader_charge_e": 2.21, "mean_born_charge_e": 3.81, "shift_against_O_pm_per_MV_per_cm": 0.54}, "Hf": {"coordination": 6.4, "bond_A": 2.115, "bader_charge_e": 2.71, "mean_born_charge_e": 5.03, "shift_against_O_pm_per_MV_per_cm": 0.5}, "O": {"coordination": 3.4, "bond_A": 2.133, "bader_charge_e": -1.37, "mean_born_charge_e": -2.52}}, "largest_shear_stress_that_the_held_shape_leaves_GPa": 1.0, "vacancies'_and_guest_anions'_sites": [{"what": "anion vacancy", "bonded_sites": ["Hf", "Yb", "Yb"], "nearest_dopant_A": 2.0, "nearest_vacancy_A": 5.5}, {"what": "anion vacancy", "bonded_sites": ["Hf", "Hf", "Hf"], "nearest_dopant_A": 3.8, "nearest_vacancy_A": 5.2}, {"what": "anion vacancy", "bonded_sites": ["Hf", "Hf", "Hf"], "nearest_dopant_A": 3.6, "nearest_vacancy_A": 5.2}], "effective_polar_frequency_per_cm": 336, "ions'_part_of_the_permittivity_33": {"linear": 12.3, "between fields of ±1 MV/cm": 12.3}}}}, "changes": {"from": "HfO2, stress-free", "the polar phase's mean static permittivity": {"r²SCAN+rVV10": 3.0, "r²SCAN": 1.9, "PBEsol": 2.9, "HSE06": 1.9, "methods_agree_on_the_sign": "yes"}, "the polar phase's e33, in C/m²": {"r²SCAN+rVV10": 1.77, "r²SCAN": 1.42, "PBEsol": 1.59, "HSE06": 1.5, "methods_agree_on_the_sign": "yes"}, "the polar phase's d33 with its plane clamped, in pm/V": {"r²SCAN+rVV10": 4.83, "r²SCAN": 3.58, "PBEsol": 4.33, "HSE06": 3.74, "methods_agree_on_the_sign": "yes"}, "the tetragonal phase's mean static permittivity": {"r²SCAN+rVV10": -52.8, "r²SCAN": -93.6, "PBEsol": -56.8, "LDA": -29.3, "HSE06": -53.8, "methods_agree_on_the_sign": "yes"}, "the monoclinic phase's mean static permittivity": {"r²SCAN+rVV10": -0.9, "r²SCAN": -0.9, "PBEsol": -1.0, "LDA": -1.0, "HSE06": -0.9, "methods_agree_on_the_sign": "yes"}}, "r²SCAN+rVV10_structure_of_the_polar_phase": {"cell_A": [[10.394, 0.0, 0.0], [0.0, 10.146, 0.0], [0.0, 0.0, 10.239]], "fractional_positions": {"Yb": "0.9938 0.9931 0.0008; 0.7577 0.4802 0.7204; 0.4910 0.7594 0.7360; 0.4998 0.4851 0.5034; 0.5153 0.2585 0.2513; 0.2515 0.5009 0.7498", "Hf": "0.9809 0.9887 0.5160; 0.0082 0.7546 0.7660; 0.0112 0.7678 0.2689; 0.9726 0.4871 0.9781; 0.0011 0.4949 0.4984; 0.0133 0.2498 0.7483; 0.0192 0.2618 0.2508; 0.7595 0.9885 0.7581; 0.7625 0.9937 0.2613; 0.7444 0.7718 0.0204; 0.7322 0.7530 0.5053; 0.7736 0.4929 0.2485; 0.7339 0.2577 0.0021; 0.7631 0.2510 0.4814; 0.4881 0.9968 0.9935; 0.4813 0.9832 0.4755; 0.5101 0.7466 0.2424; 0.4759 0.4932 0.0083; 0.5022 0.2693 0.7638; 0.2614 0.0030 0.7438; 0.2610 0.9921 0.2407; 0.2585 0.7552 0.9878; 0.2368 0.7578 0.5096; 0.2678 0.4904 0.2613; 0.2299 0.2645 0.0059; 0.2421 0.2575 0.5020", "O": "0.8640 0.8562 0.8853; 0.8783 0.8490 0.6360; 0.8652 0.8606 0.3872; 0.8835 0.8622 0.1432; 0.8866 0.6052 0.8292; 0.8432 0.5960 0.5518; 0.9412 0.5935 0.3188; 0.8461 0.6102 0.0841; 0.8634 0.3510 0.8703; 0.8954 0.3533 0.6127; 0.8814 0.3651 0.3684; 0.8842 0.3596 0.1192; 0.9241 0.0907 0.8242; 0.8206 0.0915 0.5907; 0.9134 0.1126 0.3525; 0.8152 0.1062 0.1013; 0.6211 0.8700 0.8775; 0.6273 0.9061 0.6152; 0.6105 0.8693 0.3710; 0.6381 0.9022 0.1289; 0.6167 0.6290 0.6262; 0.6815 0.6494 0.3312; 0.5835 0.6565 0.0705; 0.6036 0.4133 0.8663; 0.6326 0.3228 0.6154; 0.6436 0.3850 0.3709; 0.6378 0.4010 0.1169; 0.6720 0.1517 0.8312; 0.6514 0.1201 0.3769; 0.5676 0.1612 0.0664; 0.3599 0.8766 0.8683; 0.3728 0.8775 0.6112; 0.3603 0.8500 0.3682; 0.3943 0.8615 0.1168; 0.3937 0.6227 0.8700; 0.3508 0.6258 0.5977; 0.4319 0.5913 0.3300; 0.3226 0.6090 0.1071; 0.3641 0.3604 0.8866; 0.3820 0.3652 0.6373; 0.3684 0.3553 0.3825; 0.3736 0.3633 0.1297; 0.4292 0.0966 0.8234; 0.3600 0.1162 0.5778; 0.4194 0.0793 0.3141; 0.3158 0.0903 0.0695; 0.1247 0.8830 0.8694; 0.1264 0.8842 0.6276; 0.1106 0.9009 0.3793; 0.1391 0.8468 0.1294; 0.1187 0.6328 0.9083; 0.0944 0.6356 0.6216; 0.1716 0.6495 0.3526; 0.1058 0.3782 0.8728; 0.1340 0.3801 0.6175; 0.1237 0.3886 0.3724; 0.1281 0.4117 0.1224; 0.1768 0.1527 0.8369; 0.0909 0.1363 0.5904; 0.1782 0.1530 0.3307; 0.0786 0.1588 0.0932"}}, "notes_on_the_results": {"doubts": ["In every method the polar cell lies 38 to 40% of the way from the pure phase to the tetragonal phase, so its piezoelectric constants can be far from an undistorted one's.", "Of two searches for the stress-free polar phase, before any neutral vacancy was added, the less distorted cell was kept, which lay 39% of the way to another phase or variant. The other, at 45%, was 20 meV per formula unit lower in r²SCAN+rVV10.", "In every method the tetragonal cell has distorted with the cell's own period, and only 49 to 62% of the Hf and Zr that could have eight bonds keep them. That can halve its permittivity."]}, "run_times": ["one phase's search with PET-MAD, and its r²SCAN+rVV10 relaxations in our DFT code, 5 runs (93 atoms): 1,272 to 4,330 s each on 8 vCPUs (AMD EPYC).", "one phase's search with PET-MAD, and its r²SCAN+rVV10 relaxations in our DFT code (93 atoms): 1,651 s on 4 vCPUs (AMD EPYC).", "r²SCAN+rVV10 relaxations and responses to fields and strains, for 3 phases, in our DFT code (93 atoms): 2,820 s on 16 vCPUs (AMD EPYC).", "the phases relaxed again in r²SCAN, in our DFT code, with steps from PET-MAD (93 atoms): 197 s on 8 vCPUs (AMD EPYC).", "r²SCAN relaxations and responses to fields and strains, for 3 phases, in our DFT code (93 atoms): 1,488 s on 16 vCPUs (AMD EPYC).", "the phases relaxed again in PBEsol, in our DFT code, with steps from PET-MAD (93 atoms): 138 s on 8 vCPUs (AMD EPYC).", "PBEsol relaxations and responses to fields and strains, for 3 phases, in our DFT code (93 atoms): 1,136 s on 16 vCPUs (AMD EPYC).", "the phases relaxed again in LDA, in our DFT code, with steps from PET-MAD (93 atoms): 318 s on 8 vCPUs (AMD EPYC).", "LDA relaxations and responses to fields and strains, for 2 phases, in our DFT code (93 atoms): 540 s on 16 vCPUs (AMD EPYC).", "HSE06 relaxations and responses to fields and strains, for 3 phases, in our DFT code (93 atoms): 500 s on one H200."]}